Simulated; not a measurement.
{"formula": "YMn6Ge6", "space_group": "P6/mmm", "property": "electric field gradients and quadrupole couplings", "method": {"name": "r²SCAN", "program": "dft", "known_error": "In our tests on 74 crystals, none a known magnet or with a U, 83 quadrupole couplings lay typically 10% from the measured ones, but small ones can be far off, and in four salts with nearly degenerate d orbitals Fe's Mössbauer splittings were mostly 1.6 to 3 times too large."}, "notes": ["The gradients are for atoms at rest. Vzz is the tensor's principal value of largest size. A coupling is the size of eQVzz/h, for the isotope's tabulated quadrupole moment Q (Stone, IAEA, INDC(NDS)-0833, 2021). A site's number counts its element's sites in the structure's order.", "The gradients are those of the magnetic state, whose order, uneven filling of the orbitals or slight distortion can give a site a gradient or an asymmetry that the structure's symmetry forbids. Where it makes a site's atoms differ, the largest is given. An NQR line leaves out the hyperfine field of that order, which would split it.", "The remaining notes are on the crystal's structure and ground state.", "r²SCAN can give a metal moments that are too large, or that the real one lacks, and can choose the wrong order."], "caution": "Some of these results are doubtful; see the notes after them.", "values": {"sites": {"Y": {"Vzz_1e21_V_per_m2": -1.04, "asymmetry": 0.0}, "Mn": {"Vzz_1e21_V_per_m2": -4.2, "asymmetry": 0.71, "Vzz_axis": "at right angles to c", "isotope": "55Mn", "quadrupole_coupling_size_MHz": 33.5, "highest_NQR_line_MHz": 9.3}, "Ge1": {"Vzz_1e21_V_per_m2": -9.18, "asymmetry": 0.0, "isotope": "73Ge", "quadrupole_coupling_size_MHz": 43.5, "highest_NQR_line_MHz": 7.25}, "Ge2": {"Vzz_1e21_V_per_m2": -17.2, "asymmetry": 0.0, "isotope": "73Ge", "quadrupole_coupling_size_MHz": 81.7, "highest_NQR_line_MHz": 13.6}, "Ge3": {"Vzz_1e21_V_per_m2": -5.17, "asymmetry": 0.0, "isotope": "73Ge", "quadrupole_coupling_size_MHz": 24.5, "highest_NQR_line_MHz": 4.08}}}, "structure": {"cell": {"a": 5.183, "c": 8.145}, "sites": [["Y", "1a", 0, 0, 0], ["Mn", "6i", 0.5, 0, 0.2517], ["Ge", "2c", "1/3", "2/3", 0], ["Ge", "2d", "1/3", "2/3", 0.5], ["Ge", "2e", 0, 0, 0.3448]], "relaxed_in": "r²SCAN", "starting_structure": "a calculated one from the Materials Project"}, "ground_state": {"method": "r²SCAN", "program": "dft", "energy_above_hull_meV_per_atom": 36, "magnetic_order": "antiferromagnetic"}, "notes_on_the_results": {"notes": ["By Löwdin's projections, Mn's d orbitals hold 5.89 electrons, and dxy + dx²−y² − (dxz + dyz)/2 − dz² is −0.07, with z along the axis of Vzz. These counts move charge from anions to cations, so they compare only between sites with like neighbours, and to about 0.03 electron. A positive imbalance makes Vzz more positive, but uneven p orbitals, which aren't counted, often outweigh it.", "At Y, Ge1, Ge2 and Ge3, a coarser mesh of k-points may change the gradient by up to a quarter, or by 0.04 × 10²¹ V/m² where it is small."]}, "run_times": {"this_property": ["r²SCAN single point with electric field gradients, 2 runs (26 atoms, spin-polarised): 20 s (192 k-points) and 32 s (400 k-points) on 16 vCPUs (AMD EPYC).", "r²SCAN single point (26 atoms, 300 k-points, spin-polarised): 40 s on 16 vCPUs (AMD EPYC).", "Together these used 25 vCPU-minutes."]}}